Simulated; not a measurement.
{"formula": "Ba2IrO5", "space_group": "Pnma", "property": "shifts of the vibrations at Γ with pressure", "method": {"name": "harmonic modes at Γ, from force constants by displacements in r²SCAN, in cells with 2% less and more volume, with the shape and atoms relaxed, in the same magnetic order", "program": "The DFT code, with our own scripts for the modes and their slopes", "known_error": "We haven't tested a magnet's slopes against measurement, but in 14 insulators without moments, half of 62 measured slopes, all under 10 cm⁻¹ per GPa, were met within 0.4."}, "notes": ["A Grüneisen parameter is −d ln ν/d ln V, and a slope is that times the frequency over the bulk modulus, both at zero pressure and 0 K.", "Under 50 cm⁻¹ neither a Grüneisen parameter nor a slope counts as a value, since a small error in the forces can change them much.", "In our tests, two codes' Grüneisen parameters differed by up to 0.15 for lines above 170 cm⁻¹, and mostly by up to 0.4 for those from 90 to 150, and none under 90 was compared. For a line near 90 cm⁻¹ that pressure softens fast, they were −5.9 and −4.4.", "Polar modes are taken at their transverse frequencies.", "The values leave out spin–orbit coupling.", "The remaining notes are on the crystal's structure and ground state.", "With spin–orbit coupling a gap in r²SCAN is usually too narrow, so it needn't be nearer the real one than the gap without.", "The magnetic orders were compared without spin–orbit coupling, which is strong on Ir, and can change which is lowest.", "r²SCAN can choose the wrong magnetic order, or give one to a crystal that really has none."], "caution": "The crystal's structure or ground state is in some doubt; see the notes after the results.", "values": {"highest_mode_slope_cm-1_per_GPa": 5.0, "highest_mode_gruneisen_parameter": 0.6, "least_gruneisen_parameter_of_modes_from_50_cm-1": 0.26, "modes": [{"frequency_cm-1": 36, "symmetry": "B2g", "allowed_in": "Raman", "gruneisen_parameter": null, "slope_cm-1_per_GPa": null, "kinetic_energy_and_motion": "Ba 56%, O 24%, Ir 20%"}, {"frequency_cm-1": 47, "symmetry": "B1u", "allowed_in": "infrared", "gruneisen_parameter": null, "slope_cm-1_per_GPa": null, "kinetic_energy_and_motion": "Ba 67%, Ir 25%"}, {"frequency_cm-1": 51, "symmetry": "Au", "allowed_in": "neither Raman nor infrared", "gruneisen_parameter": 4.8, "slope_cm-1_per_GPa": 2.8, "kinetic_energy_and_motion": "Ir 42%, Ba 32%, O 26%"}, {"frequency_cm-1": 55, "symmetry": "Ag", "allowed_in": "Raman", "gruneisen_parameter": 3.0, "slope_cm-1_per_GPa": 1.9, "kinetic_energy_and_motion": "Ba 80%"}, {"frequency_cm-1": 64, "symmetry": "B3u", "allowed_in": "infrared", "gruneisen_parameter": 4.3, "slope_cm-1_per_GPa": 3.1, "kinetic_energy_and_motion": "Ba 93%"}, {"frequency_cm-1": 75, "symmetry": "Ag", "allowed_in": "Raman", "gruneisen_parameter": 4.2, "slope_cm-1_per_GPa": 3.6, "kinetic_energy_and_motion": "Ba 99%"}, {"frequency_cm-1": 76, "symmetry": "B3g", "allowed_in": "Raman", "gruneisen_parameter": 2.9, "slope_cm-1_per_GPa": 2.5, "kinetic_energy_and_motion": "Ba 84%"}, {"frequency_cm-1": 77, "symmetry": "Au", "allowed_in": "neither Raman nor infrared", "gruneisen_parameter": 3.2, "slope_cm-1_per_GPa": 2.8, "kinetic_energy_and_motion": "Ba 67%, O 30%"}, {"frequency_cm-1": 78, "symmetry": "B3u", "allowed_in": "infrared", "gruneisen_parameter": 3.5, "slope_cm-1_per_GPa": 3.0, "kinetic_energy_and_motion": "Ba 77%"}, {"frequency_cm-1": 82, "symmetry": "B1g", "allowed_in": "Raman", "gruneisen_parameter": 2.0, "slope_cm-1_per_GPa": 1.9, "kinetic_energy_and_motion": "Ba 92%"}, {"frequency_cm-1": 83, "symmetry": "B2g", "allowed_in": "Raman", "gruneisen_parameter": 3.7, "slope_cm-1_per_GPa": 3.5, "kinetic_energy_and_motion": "Ba 89%"}, {"frequency_cm-1": 87, "symmetry": "B1u", "allowed_in": "infrared", "gruneisen_parameter": 4.0, "slope_cm-1_per_GPa": 3.9, "kinetic_energy_and_motion": "Ir 46%, Ba 36%, O 19%"}, {"frequency_cm-1": 96, "symmetry": "Ag", "allowed_in": "Raman", "gruneisen_parameter": 1.2, "slope_cm-1_per_GPa": 1.3, "kinetic_energy_and_motion": "Ba 94%"}, {"frequency_cm-1": 99, "symmetry": "B2u", "allowed_in": "infrared", "gruneisen_parameter": 3.5, "slope_cm-1_per_GPa": 4.0, "kinetic_energy_and_motion": "O 59%, Ba 32%"}, {"frequency_cm-1": 100, "symmetry": "B3u", "allowed_in": "infrared", "gruneisen_parameter": 3.2, "slope_cm-1_per_GPa": 3.6, "kinetic_energy_and_motion": "Ba 70%, Ir 20%"}, {"frequency_cm-1": 100, "symmetry": "B1g", "allowed_in": "Raman", "gruneisen_parameter": 1.5, "slope_cm-1_per_GPa": 1.6, "kinetic_energy_and_motion": "Ba 69%, Ir 24%"}, {"frequency_cm-1": 102, "symmetry": "Ag", "allowed_in": "Raman", "gruneisen_parameter": 1.6, "slope_cm-1_per_GPa": 1.9, "kinetic_energy_and_motion": "Ba 76%, Ir 19%"}, {"frequency_cm-1": 103, "symmetry": "Au", "allowed_in": "neither Raman nor infrared", "gruneisen_parameter": 3.0, "slope_cm-1_per_GPa": 3.6, "kinetic_energy_and_motion": "Ba 57%, O 38%"}, {"frequency_cm-1": 107, "symmetry": "B3u", "allowed_in": "infrared", "gruneisen_parameter": 2.4, "slope_cm-1_per_GPa": 2.9, "kinetic_energy_and_motion": "Ba 50%, Ir 34%, O 17%"}, {"frequency_cm-1": 108, "symmetry": "B3g", "allowed_in": "Raman", "gruneisen_parameter": 1.7, "slope_cm-1_per_GPa": 2.1, "kinetic_energy_and_motion": "Ba 93%"}, {"frequency_cm-1": 113, "symmetry": "B2u", "allowed_in": "infrared", "gruneisen_parameter": 2.6, "slope_cm-1_per_GPa": 3.3, "kinetic_energy_and_motion": "Ba 78%"}, {"frequency_cm-1": 114, "symmetry": "B1u", "allowed_in": "infrared", "gruneisen_parameter": 2.6, "slope_cm-1_per_GPa": 3.4, "kinetic_energy_and_motion": "Ba 96%"}, {"frequency_cm-1": 116, "symmetry": "B2g", "allowed_in": "Raman", "gruneisen_parameter": 1.4, "slope_cm-1_per_GPa": 1.9, "kinetic_energy_and_motion": "Ba 68%, Ir 22%"}, {"frequency_cm-1": 124, "symmetry": "B1u", "allowed_in": "infrared", "gruneisen_parameter": 2.3, "slope_cm-1_per_GPa": 3.2, "kinetic_energy_and_motion": "Ba 62%, Ir 28%"}, {"frequency_cm-1": 125, "symmetry": "B3u", "allowed_in": "infrared", "gruneisen_parameter": 1.5, "slope_cm-1_per_GPa": 2.1, "kinetic_energy_and_motion": "Ir 42%, Ba 39%, O 19%"}, {"frequency_cm-1": 126, "symmetry": "B2u", "allowed_in": "infrared", "gruneisen_parameter": 3.5, "slope_cm-1_per_GPa": 4.9, "kinetic_energy_and_motion": "O 57%, Ba 29%"}, {"frequency_cm-1": 128, "symmetry": "Au", "allowed_in": "neither Raman nor infrared", "gruneisen_parameter": 2.8, "slope_cm-1_per_GPa": 4.0, "kinetic_energy_and_motion": "Ba 40%, O 38%, Ir 21%"}, {"frequency_cm-1": 129, "symmetry": "Ag", "allowed_in": "Raman", "gruneisen_parameter": 1.6, "slope_cm-1_per_GPa": 2.4, "kinetic_energy_and_motion": "Ir 45%, O 30%, Ba 25%"}, {"frequency_cm-1": 132, "symmetry": "B1u", "allowed_in": "infrared", "gruneisen_parameter": 2.2, "slope_cm-1_per_GPa": 3.4, "kinetic_energy_and_motion": "O 57%, Ba 39%"}, {"frequency_cm-1": 132, "symmetry": "B2g", "allowed_in": "Raman", "gruneisen_parameter": 2.0, "slope_cm-1_per_GPa": 3.0, "kinetic_energy_and_motion": "Ba 77%"}, {"frequency_cm-1": 138, "symmetry": "B2g", "allowed_in": "Raman", "gruneisen_parameter": 1.6, "slope_cm-1_per_GPa": 2.4, "kinetic_energy_and_motion": "Ba 79%, Ir 16%"}, {"frequency_cm-1": 144, "symmetry": "B1u", "allowed_in": "infrared", "gruneisen_parameter": 1.4, "slope_cm-1_per_GPa": 2.3, "kinetic_energy_and_motion": "Ba 46%, O 45%"}, {"frequency_cm-1": 148, "symmetry": "B2u", "allowed_in": "infrared", "gruneisen_parameter": 1.4, "slope_cm-1_per_GPa": 2.4, "kinetic_energy_and_motion": "O 88%"}, {"frequency_cm-1": 148, "symmetry": "B3g", "allowed_in": "Raman", "gruneisen_parameter": 2.0, "slope_cm-1_per_GPa": 3.3, "kinetic_energy_and_motion": "Ir 50%, O 27%, Ba 23%"}, {"frequency_cm-1": 151, "symmetry": "B1g", "allowed_in": "Raman", "gruneisen_parameter": 2.2, "slope_cm-1_per_GPa": 3.8, "kinetic_energy_and_motion": "Ir 38%, Ba 37%, O 25%"}, {"frequency_cm-1": 159, "symmetry": "B3u", "allowed_in": "infrared", "gruneisen_parameter": 1.9, "slope_cm-1_per_GPa": 3.5, "kinetic_energy_and_motion": "O 70%, Ba 18%"}, {"frequency_cm-1": 166, "symmetry": "B2g", "allowed_in": "Raman", "gruneisen_parameter": 1.4, "slope_cm-1_per_GPa": 2.7, "kinetic_energy_and_motion": "Ir 60%, Ba 24%, O 16%"}, {"frequency_cm-1": 167, "symmetry": "Au", "allowed_in": "neither Raman nor infrared", "gruneisen_parameter": 2.1, "slope_cm-1_per_GPa": 3.9, "kinetic_energy_and_motion": "O 95%"}, {"frequency_cm-1": 168, "symmetry": "Ag", "allowed_in": "Raman", "gruneisen_parameter": 1.7, "slope_cm-1_per_GPa": 3.2, "kinetic_energy_and_motion": "Ir 60%, Ba 24%, O 16%"}, {"frequency_cm-1": 189, "symmetry": "B1g", "allowed_in": "Raman", "gruneisen_parameter": 1.03, "slope_cm-1_per_GPa": 2.2, "kinetic_energy_and_motion": "O 98%"}, {"frequency_cm-1": 199, "symmetry": "B3g", "allowed_in": "Raman", "gruneisen_parameter": 1.41, "slope_cm-1_per_GPa": 3.2, "kinetic_energy_and_motion": "O 94%"}, {"frequency_cm-1": 243, "symmetry": "B2g", "allowed_in": "Raman", "gruneisen_parameter": 0.6, "slope_cm-1_per_GPa": 1.7, "kinetic_energy_and_motion": "O 65%, Ir 32%"}, {"frequency_cm-1": 246, "symmetry": "Ag", "allowed_in": "Raman", "gruneisen_parameter": 0.73, "slope_cm-1_per_GPa": 2.0, "kinetic_energy_and_motion": "O 75%, Ir 23%"}, {"frequency_cm-1": 251, "symmetry": "B3g", "allowed_in": "Raman", "gruneisen_parameter": 0.78, "slope_cm-1_per_GPa": 2.2, "kinetic_energy_and_motion": "O 99%"}, {"frequency_cm-1": 264, "symmetry": "B1g", "allowed_in": "Raman", "gruneisen_parameter": 1.24, "slope_cm-1_per_GPa": 3.7, "kinetic_energy_and_motion": "O 94%"}, {"frequency_cm-1": 274, "symmetry": "Au", "allowed_in": "neither Raman nor infrared", "gruneisen_parameter": 1.14, "slope_cm-1_per_GPa": 3.5, "kinetic_energy_and_motion": "O 96%"}, {"frequency_cm-1": 275, "symmetry": "B2u", "allowed_in": "infrared", "gruneisen_parameter": 1.21, "slope_cm-1_per_GPa": 3.8, "kinetic_energy_and_motion": "O 96%"}, {"frequency_cm-1": 286, "symmetry": "B3u", "allowed_in": "infrared", "gruneisen_parameter": 0.83, "slope_cm-1_per_GPa": 2.7, "kinetic_energy_and_motion": "O 99%"}, {"frequency_cm-1": 288, "symmetry": "B1u", "allowed_in": "infrared", "gruneisen_parameter": 0.76, "slope_cm-1_per_GPa": 2.5, "kinetic_energy_and_motion": "O 98%"}, {"frequency_cm-1": 293, "symmetry": "B2u", "allowed_in": "infrared", "gruneisen_parameter": 0.9, "slope_cm-1_per_GPa": 3.0, "kinetic_energy_and_motion": "O 91%"}, {"frequency_cm-1": 297, "symmetry": "Au", "allowed_in": "neither Raman nor infrared", "gruneisen_parameter": 0.77, "slope_cm-1_per_GPa": 2.6, "kinetic_energy_and_motion": "O 94%"}, {"frequency_cm-1": 306, "symmetry": "Ag", "allowed_in": "Raman", "gruneisen_parameter": 0.65, "slope_cm-1_per_GPa": 2.2, "kinetic_energy_and_motion": "O 93%"}, {"frequency_cm-1": 312, "symmetry": "B2g", "allowed_in": "Raman", "gruneisen_parameter": 0.64, "slope_cm-1_per_GPa": 2.2, "kinetic_energy_and_motion": "O 95%"}, {"frequency_cm-1": 324, "symmetry": "B1g", "allowed_in": "Raman", "gruneisen_parameter": 0.45, "slope_cm-1_per_GPa": 1.6, "kinetic_energy_and_motion": "O 84%, Ir 15%"}, {"frequency_cm-1": 324, "symmetry": "Au", "allowed_in": "neither Raman nor infrared", "gruneisen_parameter": 1.2, "slope_cm-1_per_GPa": 4.4, "kinetic_energy_and_motion": "O 89%"}, {"frequency_cm-1": 325, "symmetry": "B2u", "allowed_in": "infrared", "gruneisen_parameter": 1.17, "slope_cm-1_per_GPa": 4.3, "kinetic_energy_and_motion": "O 91%"}, {"frequency_cm-1": 329, "symmetry": "B3g", "allowed_in": "Raman", "gruneisen_parameter": 0.58, "slope_cm-1_per_GPa": 2.1, "kinetic_energy_and_motion": "O 87%"}, {"frequency_cm-1": 335, "symmetry": "B3g", "allowed_in": "Raman", "gruneisen_parameter": 0.59, "slope_cm-1_per_GPa": 2.2, "kinetic_energy_and_motion": "O 96%"}, {"frequency_cm-1": 338, "symmetry": "B3u", "allowed_in": "infrared", "gruneisen_parameter": 0.56, "slope_cm-1_per_GPa": 2.1, "kinetic_energy_and_motion": "O 79%, Ir 20%"}, {"frequency_cm-1": 339, "symmetry": "B1g", "allowed_in": "Raman", "gruneisen_parameter": 0.57, "slope_cm-1_per_GPa": 2.2, "kinetic_energy_and_motion": "O 99%"}, {"frequency_cm-1": 339, "symmetry": "B1u", "allowed_in": "infrared", "gruneisen_parameter": 0.46, "slope_cm-1_per_GPa": 1.8, "kinetic_energy_and_motion": "O 80%, Ir 18%"}, {"frequency_cm-1": 359, "symmetry": "B3u", "allowed_in": "infrared", "gruneisen_parameter": 0.46, "slope_cm-1_per_GPa": 1.9, "kinetic_energy_and_motion": "O 99%"}, {"frequency_cm-1": 362, "symmetry": "Au", "allowed_in": "neither Raman nor infrared", "gruneisen_parameter": 0.59, "slope_cm-1_per_GPa": 2.4, "kinetic_energy_and_motion": "O 100%"}, {"frequency_cm-1": 364, "symmetry": "B1u", "allowed_in": "infrared", "gruneisen_parameter": 0.33, "slope_cm-1_per_GPa": 1.3, "kinetic_energy_and_motion": "O 90%"}, {"frequency_cm-1": 365, "symmetry": "B2u", "allowed_in": "infrared", "gruneisen_parameter": 0.55, "slope_cm-1_per_GPa": 2.2, "kinetic_energy_and_motion": "O 100%"}, {"frequency_cm-1": 370, "symmetry": "Ag", "allowed_in": "Raman", "gruneisen_parameter": 0.26, "slope_cm-1_per_GPa": 1.1, "kinetic_energy_and_motion": "O 93%"}, {"frequency_cm-1": 375, "symmetry": "B2g", "allowed_in": "Raman", "gruneisen_parameter": 0.38, "slope_cm-1_per_GPa": 1.6, "kinetic_energy_and_motion": "O 94%"}, {"frequency_cm-1": 383, "symmetry": "B1u", "allowed_in": "infrared", "gruneisen_parameter": 0.55, "slope_cm-1_per_GPa": 2.4, "kinetic_energy_and_motion": "O 92%"}, {"frequency_cm-1": 383, "symmetry": "Ag", "allowed_in": "Raman", "gruneisen_parameter": 0.44, "slope_cm-1_per_GPa": 1.9, "kinetic_energy_and_motion": "O 93%"}, {"frequency_cm-1": 389, "symmetry": "B3u", "allowed_in": "infrared", "gruneisen_parameter": 0.67, "slope_cm-1_per_GPa": 3.0, "kinetic_energy_and_motion": "O 98%"}, {"frequency_cm-1": 393, "symmetry": "B1u", "allowed_in": "infrared", "gruneisen_parameter": 0.65, "slope_cm-1_per_GPa": 2.9, "kinetic_energy_and_motion": "O 99%"}, {"frequency_cm-1": 394, "symmetry": "B3u", "allowed_in": "infrared", "gruneisen_parameter": 0.39, "slope_cm-1_per_GPa": 1.8, "kinetic_energy_and_motion": "O 95%"}, {"frequency_cm-1": 403, "symmetry": "B2g", "allowed_in": "Raman", "gruneisen_parameter": 0.4, "slope_cm-1_per_GPa": 1.8, "kinetic_energy_and_motion": "O 94%"}, {"frequency_cm-1": 526, "symmetry": "B1u", "allowed_in": "infrared", "gruneisen_parameter": 1.15, "slope_cm-1_per_GPa": 6.8, "kinetic_energy_and_motion": "O 97%; stretches Ir–O"}, {"frequency_cm-1": 532, "symmetry": "B2g", "allowed_in": "Raman", "gruneisen_parameter": 0.89, "slope_cm-1_per_GPa": 5.3, "kinetic_energy_and_motion": "O 94%; stretches Ir–O"}, {"frequency_cm-1": 534, "symmetry": "Ag", "allowed_in": "Raman", "gruneisen_parameter": 0.92, "slope_cm-1_per_GPa": 5.6, "kinetic_energy_and_motion": "O 95%; stretches Ir–O"}, {"frequency_cm-1": 536, "symmetry": "B3u", "allowed_in": "infrared", "gruneisen_parameter": 1.19, "slope_cm-1_per_GPa": 7.2, "kinetic_energy_and_motion": "O 98%; stretches Ir–O"}, {"frequency_cm-1": 549, "symmetry": "B2u", "allowed_in": "infrared", "gruneisen_parameter": 1.69, "slope_cm-1_per_GPa": 10.5, "kinetic_energy_and_motion": "O 99%; stretches Ir–O"}, {"frequency_cm-1": 549, "symmetry": "Au", "allowed_in": "neither Raman nor infrared", "gruneisen_parameter": 1.7, "slope_cm-1_per_GPa": 10.5, "kinetic_energy_and_motion": "O 100%; stretches Ir–O"}, {"frequency_cm-1": 598, "symmetry": "B1u", "allowed_in": "infrared", "gruneisen_parameter": 1.0, "slope_cm-1_per_GPa": 6.7, "kinetic_energy_and_motion": "O 93%; stretches Ir–O"}, {"frequency_cm-1": 634, "symmetry": "Ag", "allowed_in": "Raman", "gruneisen_parameter": 0.67, "slope_cm-1_per_GPa": 4.8, "kinetic_energy_and_motion": "O 92%; stretches Ir–O"}, {"frequency_cm-1": 634, "symmetry": "B2u", "allowed_in": "infrared", "gruneisen_parameter": 0.78, "slope_cm-1_per_GPa": 5.6, "kinetic_energy_and_motion": "O 94%; stretches Ir–O"}, {"frequency_cm-1": 635, "symmetry": "B1g", "allowed_in": "Raman", "gruneisen_parameter": 0.71, "slope_cm-1_per_GPa": 5.1, "kinetic_energy_and_motion": "O 91%; stretches Ir–O"}, {"frequency_cm-1": 636, "symmetry": "B3g", "allowed_in": "Raman", "gruneisen_parameter": 0.73, "slope_cm-1_per_GPa": 5.2, "kinetic_energy_and_motion": "O 91%; stretches Ir–O"}, {"frequency_cm-1": 636, "symmetry": "Au", "allowed_in": "neither Raman nor infrared", "gruneisen_parameter": 0.79, "slope_cm-1_per_GPa": 5.7, "kinetic_energy_and_motion": "O 94%; stretches Ir–O"}, {"frequency_cm-1": 639, "symmetry": "B3u", "allowed_in": "infrared", "gruneisen_parameter": 0.67, "slope_cm-1_per_GPa": 4.8, "kinetic_energy_and_motion": "O 94%; stretches Ir–O"}, {"frequency_cm-1": 661, "symmetry": "B1u", "allowed_in": "infrared", "gruneisen_parameter": 0.68, "slope_cm-1_per_GPa": 5.0, "kinetic_energy_and_motion": "O 93%; stretches Ir–O"}, {"frequency_cm-1": 665, "symmetry": "B3u", "allowed_in": "infrared", "gruneisen_parameter": 0.89, "slope_cm-1_per_GPa": 6.7, "kinetic_energy_and_motion": "O 92%; stretches Ir–O"}, {"frequency_cm-1": 672, "symmetry": "B2g", "allowed_in": "Raman", "gruneisen_parameter": 0.58, "slope_cm-1_per_GPa": 4.4, "kinetic_energy_and_motion": "O 93%; stretches Ir–O"}, {"frequency_cm-1": 728, "symmetry": "B1u", "allowed_in": "infrared", "gruneisen_parameter": 0.64, "slope_cm-1_per_GPa": 5.3, "kinetic_energy_and_motion": "O 100%; stretches Ir–O"}, {"frequency_cm-1": 732, "symmetry": "B2g", "allowed_in": "Raman", "gruneisen_parameter": 0.55, "slope_cm-1_per_GPa": 4.6, "kinetic_energy_and_motion": "O 96%; stretches Ir–O"}, {"frequency_cm-1": 732, "symmetry": "Ag", "allowed_in": "Raman", "gruneisen_parameter": 0.54, "slope_cm-1_per_GPa": 4.5, "kinetic_energy_and_motion": "O 97%; stretches Ir–O"}, {"frequency_cm-1": 737, "symmetry": "B3u", "allowed_in": "infrared", "gruneisen_parameter": 0.6, "slope_cm-1_per_GPa": 5.0, "kinetic_energy_and_motion": "O 98%; stretches Ir–O"}], "bulk_modulus_GPa": 89, "percent_change_of_axes_for_1_percent_of_volume": {"a": 0.44, "b": 0.24, "c": 0.32}}, "structure": {"cell": {"a": 7.348, "b": 5.684, "c": 11.553}, "sites": [["Ba", "4c", 0.0165, 0.25, 0.2128], ["Ba", "4c", 0.3358, 0.25, 0.9202], ["Ir", "4c", 0.3307, 0.25, 0.5637], ["O", "4a", 0, 0, 0], ["O", "4c", 0.2077, 0.25, 0.4127], ["O", "4c", 0.4752, 0.25, 0.6985], ["O", "8d", 0.1803, 0.0092, 0.6182]], "relaxed_in": "r²SCAN", "starting_structure": "a calculated one from the Alexandria database"}, "ground_state": {"method": "r²SCAN", "program": "dft", "energy_above_hull_meV_per_atom": 0, "magnetic_order": "antiferromagnetic"}, "notes_on_the_results": {"notes": ["A separate calculation of its harmonic spectrum, by frozen waves, found no imaginary mode at its own wavevectors.", "The remaining notes are on the crystal's structure and ground state.", "The ground state's band edges weren't searched for again with spin–orbit coupling, so its gap with that may be too wide.", "Without a U, the gap in r²SCAN of a compound with moments on an open d shell can be several times too narrow."]}, "run_times": {"this_property": ["r²SCAN relaxation in a fixed cell, 6 runs (32 atoms, 80 k-points, spin-polarised): from 86 s (3 steps) to 2.6 min (6 steps) on 16 vCPUs (AMD EPYC), summing to 12 min.", "r²SCAN finite-difference Γ-point phonons with their ground state, 4 runs (32 atoms, spin-polarised): from 16 min (48 k-points) to 78 min (180 k-points) on 16 vCPUs (AMD EPYC), summing to 3.8 h.", "Together these used 64 vCPU-hours."]}}